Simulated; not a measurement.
{"series": "Mn in place of Mo at the grain boundaries of MoSi2 (C11b)", "what_changes": "the boundary", "about": "These values are gathered from the members' own records, and the series may have further members that aren't given here. A pair of members is compared in the methods that have both. The methods disagree on it if two put it in opposite orders, each by more than any stated margin, and it's otherwise too close to tell if one is within that margin. Signs are counted likewise. A percentage is null where the mean size is within the margin. Agreement between methods doesn't show that they're right.", "quantities": [{"quantity": "segregation energy, in eV: the guest's lowest form at the boundary less its lowest in the bulk, so negative where it's bound", "methods_and_checks": ["r²SCAN relaxations, from a learned potential's search, with the other methods as single points on those structures, scaled to their own lattices. They're at 0 K, with one guest in a small periodic cell. A guest is kept to its named sort of site, in the bulk too, though it may prefer another. In our tests on 6 cases in conducting compounds, twice the area moved the lowest segregation energy by 0.03 eV on average (3% of the mean size, and at most 0.05 eV), and the change in the work of separation by 0.02 eV on average (2% of the mean size, and at most 0.03 eV). Harder searches on other potentials found a form over 0.05 eV lower, in the bulk or at the boundary, in 1 of 20 random cases, and on the faces in 1 of 20. The wider cells were of NiAl, RuAl and TiN, the searches were in those, ZrN and TaN, and neither had a silicide or an antisite. The perfect crystal's energy, from which a segregation energy counts, is corrected to a cell of 432 sites, by a method's own change there, or else by that of r²SCAN (or RPBE, for RPBE+D4). In MoSi2 and WSi2 a defect's energy can converge slowly with the cell's size. So a weak binding's sign may differ at a lower coverage. Too few measurements could be compared to pass or fail our segregation energies in conducting compounds. Against the only one, a loosely measured free energy in NiAl, r²SCAN bound the guest too strongly, by 438% of the measured size."], "members": [{"member": "(103)[010] symmetric tilt boundary", "r²SCAN": -0.26, "PBEsol": -0.17, "RPBE": -0.21}, {"member": "(211) twin boundary", "r²SCAN": -0.51, "PBEsol": -0.41, "RPBE": -0.44}, {"member": "(112)[1-10] symmetric tilt boundary", "r²SCAN": -0.23, "PBEsol": -0.22, "RPBE": -0.21}, {"member": "(114)[1-10] symmetric tilt boundary", "r²SCAN": -0.84, "PBEsol": -0.66, "RPBE": -0.68}], "agreement": {"margin": 0.05, "PBEsol against r²SCAN": {"on_each_member's_sign": {"agree": 4, "disagree": 0}, "on_each_pair's_order": {"agree": 5, "disagree": 0, "too_close_to_tell": 1}, "mean_difference": 0.095, "mean_absolute_difference_as_percent_of_the_mean_size": 20.7, "mean_absolute_difference_in_changes_between_members_as_percent_of_their_mean_size": 25.0}, "RPBE against r²SCAN": {"on_each_member's_sign": {"agree": 4, "disagree": 0}, "on_each_pair's_order": {"agree": 5, "disagree": 0, "too_close_to_tell": 1}, "mean_difference": 0.075, "mean_absolute_difference_as_percent_of_the_mean_size": 16.3, "mean_absolute_difference_in_changes_between_members_as_percent_of_their_mean_size": 21.2}}}, {"quantity": "change in the ideal work of separation, in eV for each guest, when the boundary is parted into two free faces, with the guest in its lowest form on or just under either face", "methods_and_checks": ["r²SCAN relaxations, from a learned potential's search, with the other methods as single points on those structures, scaled to their own lattices. They're at 0 K, with one guest in a small periodic cell. A guest is kept to its named sort of site, in the bulk too, though it may prefer another. In our tests on 6 cases in conducting compounds, twice the area moved the lowest segregation energy by 0.03 eV on average (3% of the mean size, and at most 0.05 eV), and the change in the work of separation by 0.02 eV on average (2% of the mean size, and at most 0.03 eV). Harder searches on other potentials found a form over 0.05 eV lower, in the bulk or at the boundary, in 1 of 20 random cases, and on the faces in 1 of 20. The wider cells were of NiAl, RuAl and TiN, the searches were in those, ZrN and TaN, and neither had a silicide or an antisite. Too few measurements could be compared to pass or fail our changes to cohesion in conducting compounds. r²SCAN had the right sign for 0 of 2 guests that mechanical tests find to strengthen NiAl's boundaries, or for 2 of 2 with the guest left where the cut finds it. No other compound was checked."], "members": [{"member": "(103)[010] symmetric tilt boundary", "r²SCAN": -1.11, "PBEsol": -0.66, "RPBE": -0.78}, {"member": "(211) twin boundary", "r²SCAN": -0.81, "PBEsol": -0.66, "RPBE": -0.64}, {"member": "(112)[1-10] symmetric tilt boundary", "r²SCAN": -0.86, "PBEsol": -0.59, "RPBE": -0.66}, {"member": "(114)[1-10] symmetric tilt boundary", "note": "In r²SCAN, on the faces, the cell without the guest is magnetic, which may be an artefact. So its faces are metastable, and the value of a guest that disturbs them is unsure by up to about 0.4 eV.", "r²SCAN": -0.9, "PBEsol": -0.65, "RPBE": -0.74}], "agreement": {"margin": 0.05, "PBEsol against r²SCAN": {"on_each_member's_sign": {"agree": 4, "disagree": 0}, "on_each_pair's_order": {"agree": 1, "disagree": 0, "too_close_to_tell": 5}, "mean_difference": 0.28, "mean_absolute_difference_as_percent_of_the_mean_size": 30.4, "mean_absolute_difference_in_changes_between_members_as_percent_of_their_mean_size": 97.9}, "RPBE against r²SCAN": {"on_each_member's_sign": {"agree": 4, "disagree": 0}, "on_each_pair's_order": {"agree": 3, "disagree": 0, "too_close_to_tell": 3}, "mean_difference": 0.215, "mean_absolute_difference_as_percent_of_the_mean_size": 23.4, "mean_absolute_difference_in_changes_between_members_as_percent_of_their_mean_size": 57.4}}}]}